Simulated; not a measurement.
{"fragment": "CH2C", "formula": "C2H2", "face": "NiSi(010)", "about": "Part of a network of reactions for the thermal atomic layer deposition of NiSi on itself. The slab was cut from the crystal at rev-vdW-DF2's lattice (a = 5.156, b = 3.364, c = 5.600 Å), and is 6.7 Å thick, with its lowest 40% of atoms held and Ni and Si outermost. In rev-vdW-DF2 its surface energy is 16% above that of the lowest face that was tried, (111), at chemical potentials midway between those of the film's equilibria with its two neighbouring solids. In rev-vdW-DF2's tests of this slab with Cl, CO and an adatom, a finer k-mesh than the energies' moved an energy of adsorption by up to 0.01 eV (0.9%), a wider cell (where the site was the same) by 0.05 eV (3.9%), and more held layers by 0.03 eV (2.3%), where the percentages are of those energies' mean size. Large adsorbates in the wide cell also shift the top atoms sideways, by up to 0.5 Å, which those tests don't cover. ", "method": "Plane-wave PAW DFT. rev-vdW-DF2 made the structures and vibrations, from starts that learned potentials proposed, and r²SCAN+rVV10, optB88-vdW and RPBE are single points on those structures. optB88-vdW is close kin to rev-vdW-DF2, so their agreement shows little, and RPBE has no dispersion, so it binds large fragments too weakly. A star marks what is adsorbed. Each fragment is alone in its cell on a clean face, where a film that grows is crowded and rough. Energies are electronic, with no zero-point energy unless they say so. The slab is Ni40Si40, with its lowest 32 atoms held, in a cell of 1.16 nm² by 22.5 Å, with a dipole correction. Its k-mesh is 2×2 shifted for structures and 3×3 shifted for energies, which are extrapolated from a Gaussian smearing of 0.2 eV. Each energy had a search for lower electronic states. rev-vdW-DF2's also tested for a magnet, and the other methods have spin only where it found one. Free molecules and solids were relaxed in rev-vdW-DF2 too, in cells and meshes of their own, and each method has one cutoff for them and the slab. Atoms count as bonded within 1.22 times the sum of their covalent radii plus 0.1 Å, and hollows of different stacking aren't told apart. Wavenumbers are with the slab held still, so by the reduced mass the stretch of a bond to one of its atoms is too low, by up to about half where that atom is much the lighter.", "search": "The learned potential PET-MAD relaxed 40 starts, which were made by docking it at random sites. It then tried 16 changes to the lowest. Another learned potential relaxed 96 more starts. DFT relaxed 4 of the proposed structures.", "known_errors": ["Against 9 binding energies of H, O and small molecules on Ru, Rh and Ir, derived from measurements, the mean absolute error was 0.33 eV (29% of the mean size) in rev-vdW-DF2, 0.49 (43%) in r²SCAN+rVV10, 0.33 (29%) in optB88-vdW and 0.29 (25%) in RPBE. In rev-vdW-DF2, all of them were too strong. RPBE's error is mostly that of NH₃ and two alkanes, which it binds too weakly or not at all. In rev-vdW-DF2, 7 differences between them of over 0.2 eV (0.61 on average) were 25% off, and 100% had the right sign. So rev-vdW-DF2 missed our pass mark (0.2 eV and 25%, with differences under 50% off and 85% right in sign). Trends between faces are barely tested. No measured case had a halogen, a precursor or a large ligand, or was on Mo or a compound.", "A random 75 early fragments were searched again, about three times as hard and from another seed. In rev-vdW-DF2 that found a state over 0.1 eV lower (3% of a mean formation energy) in 6 of them, by at most 0.8 eV. The larger ones among them had had about 50 to 65 starts on PET-MAD, where later ones have 112."], "formation_energy_eV": {"reaction": "2 CH4(g) → CH2C* + 3 H2(g)", "rev-vdW-DF2": 1.72, "r²SCAN+rVV10": 1.81, "optB88-vdW": 1.71, "RPBE": 2.38, "range": "0.67 eV, 35% of their mean size (0.10 eV without RPBE)", "signs": "agree"}, "in_rev-vdW-DF2": {"bonded": "C to 1 Ni and 2 Si; C to 1 Ni", "bonds_to_the_slab_Å": {"C1–Si(s)": [1.89, 1.92], "C1–Ni(s)": [2.18], "C2–Ni(s)": [2.15]}, "own_bonds_Å": {"C1–C2": 1.4, "C2–H3": 1.09, "C2–H4": 1.1}, "bader_charge_e": -1.39, "bader_charges_e": {"C1": -1.36, "C2": -0.12, "H3": 0.04, "H4": 0.05}, "work_function_eV": {"clean": 5.01, "with_it": 4.78}, "d_band_centre_of_the_bonded_atoms_when_clean_eV": -1.77, "largest_move_of_a_slab_atom_Å": 0.17, "wavenumbers_cm-1": "201 247 375 421 587 643 865 1034 1273 1443 2993 3073", "poses_and_their_eV_above_it_on_the_structures_mesh": [["C to 1 Ni and 2 Si; C to 1 Ni", 0.0], ["C to 1 Ni and 1 Si; C to 1 Si", 0.53], ["C to 1 Ni and 2 Si; C to 1 Si", 0.54], ["C to 2 Ni and 1 Si; C to 1 Ni", 0.57]], "structure_Å": "C1 0.00 0.00 0.97; C2 0.92 0.52 1.88; H3 0.82 1.54 2.27; H4 1.57 -0.14 2.47; Si(s) 0.45 -1.60 0.06; Si(s) -1.37 0.96 0.03; Ni(s) 1.95 0.25 0.02"}, "run_times": ["a search for a fragment's poses with the learned potential PET-MAD (84 atoms): 147 s on 16 vCPUs (AMD EPYC).", "relaxations with a learned potential, and not DFT (84 atoms): 13 s on one shared H100.", "rev-vdW-DF2 relaxation of a slab, 5 runs (80 to 84 atoms): 40 to 79 s each on 16 vCPUs (AMD EPYC, Intel Xeon).", "rev-vdW-DF2 single point on a slab, with a search for lower electronic states, 3 runs (80 to 84 atoms): 25 to 427 s each on 16 vCPUs (AMD EPYC, Intel Xeon).", "r²SCAN+rVV10 single point on a slab, with a search for lower electronic states, 2 runs (80 to 84 atoms): 145 to 243 s each on 16 vCPUs (AMD EPYC, Intel Xeon).", "optB88-vdW single point on a slab, with a search for lower electronic states, 2 runs (80 to 84 atoms): 40 to 48 s each on 16 vCPUs (AMD EPYC, Intel Xeon).", "RPBE single point on a slab, with a search for lower electronic states, 2 runs (80 to 84 atoms): 28 to 93 s each on 16 vCPUs (AMD EPYC, Intel Xeon).", "rev-vdW-DF2 force constants of an adsorbate by finite differences in the DFT code (84 atoms): 376 s on 16 vCPUs (AMD EPYC)."]}